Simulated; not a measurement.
{"formula": "InVO(PO4)", "space_group": "P-1", "property": "Bader charges", "method": {"name": "r²SCAN+U (U = 1 eV on V), with Bader's analysis of the density", "program": "our DFT code", "known_error": "In our tests on over 100 crystals, our DFT code's and VASP's mean charges of an element differed by 0.01 e in the median, and by about 0.3 e at most, in perchlorates, where our DFT code's match a calculation with all the electrons."}, "notes": ["Sites are numbered by element in the order of the structure's list, and are given only where an element's atoms differ by 0.05 e or more.", "A Bader charge is not an oxidation state: in a salt it's usually smaller, and in an alloy it also counts how the atoms share the space.", "Our own script averages the atoms' charges, and gives any maximum of the density on a bond between two like atoms of a non-metal or metalloid to those atoms.", "The remaining notes are on the crystal's structure and ground state.", "In our tests on oxides, the gap in r²SCAN with a U missed measured ones by 0.5 eV on average, and was about as often too wide as too narrow.", "r²SCAN+U can choose the wrong magnetic order, or give one to a crystal that really has none."], "values": {"mean_charges_e": {"In": 1.43, "V": 2.02, "P": 3.88, "O": -1.47}, "charges_of_unlike_sites_e": {"O1": -1.52, "O2": -1.52, "O3": -1.25, "O4": -1.52, "O5": -1.52}, "mean_basin_volumes_Å3": {"In": 17.0, "V": 7.9, "P": 2.7, "O": 13.1}}, "structure": {"cell": {"a": 5.11, "b": 6.28, "c": 6.674, "alpha": 109.38, "beta": 108.75, "gamma": 95.45}, "sites": [["In", "2i", 0.0748, 0.2922, 0.0134], ["V", "2i", 0.3414, 0.8673, 0.7445], ["P", "2i", 0.3312, 0.3117, 0.5988], ["O", "2i", 0.0801, 0.2909, 0.3849], ["O", "2i", 0.2318, 0.1649, 0.7173], ["O", "2i", 0.2697, 0.9903, 0.0394], ["O", "2i", 0.4222, 0.7696, 0.4629], ["O", "2i", 0.4384, 0.5653, 0.7745]], "relaxed_in": "r²SCAN+U (U = 1 eV on V)", "starting_structure": "a guess, made by putting other elements into another crystal's structure, and relaxing or resizing it with learned potentials"}, "ground_state": {"method": "r²SCAN+U", "program": "our DFT code", "energy_above_hull_meV_per_atom": 0, "magnetic_order": "antiferromagnetic"}, "run_times": {"this_property": ["Our DFT code, r²SCAN+U single point with Bader charges (32 atoms, 144 k-points, spin-polarised): 2.1 min on 16 vCPUs (AMD EPYC)."]}}